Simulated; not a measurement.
{"formula": "MnTi2S6", "space_group": "C2/m", "property": "magnetocrystalline anisotropy and orbital moments", "method": {"name": "r²SCAN with spin–orbit coupling, in the projected form, by second variation", "program": "dft", "known_error": "On insulators with first-row d³ or high-spin d⁵ ions in our tests, it missed the measured anisotropy by up to 0.35 meV per magnetic atom. On eight of those in the DFT code, second variation missed by up to 0.13 meV, which was half of that crystal's measured value, and gave the wrong sign for one with a tiny anisotropy. r²SCAN has no unique form for spins that can tilt. On 60 random magnets with small cells, in the DFT code but with older PAW data and coarser k-meshes, the spin–orbit part in its multicollinear form, which we trust less, differed from the projected form's by a median of 21%, and had the other sign for 6. In the projected form, second variation came within 10% of self-consistent runs for 56 of the 58 of those that had both."}, "notes": ["These values belong to the calculated collinear order, which may well not be the real one, and another order would have others.", "The anisotropy is for 0 K, and includes the dipolar energy. We haven't tested the orbital moments against measurements.", "An element's sites are numbered as they come in the structure.", "The remaining notes are on the crystal's structure and ground state.", "r²SCAN+rVV10 can choose the wrong magnetic order, or give one to a crystal that really has none."], "caution": "Some of these results are doubtful; see the notes after them.", "values": {"anisotropy_constant_MJ_per_m3": 0.019, "anisotropy_energy_meV_per_magnetic_atom": 0.021, "easy_axis": "b", "hard_axis": "[−0.45 0 1]", "direction_is_clear_of_the_known_error": false, "orbital_moments_μB": {"spins along b": {"Mn": 0.004}, "spins along [0.48 0 1]": {"Mn": 0.003}}}, "structure": {"cell": {"a": 15.184, "b": 3.392, "c": 7.105, "beta": 107.03}, "sites": [["Mn", "2a", 0, 0, 0], ["Ti", "4i", 0.3335, 0, 0.6687], ["S", "4i", 0.1615, 0, 0.0872], ["S", "4i", 0.1671, 0, 0.5748], ["S", "4i", 0.4999, 0, 0.771]], "relaxed_in": "r²SCAN+rVV10", "starting_structure": "a calculated one from the Alexandria database"}, "ground_state": {"method": "r²SCAN+rVV10", "program": "dft", "energy_above_hull_meV_per_atom": 23, "magnetic_order": "antiferromagnetic"}, "notes_on_the_results": {"notes": ["In the calculated order, spins are parallel out to 6.78 Å, and opposed in all of the Mn–Mn pairs at 7.11 Å and in none at 7.78 Å. The real crystal's pattern can be another.", "Spin–orbit coupling is added to the collinear state by second variation. In r²SCAN the spin moments within atomic spheres are Mn ±2.93, S3 ±0.05 μB. Without spin–orbit coupling, and on a rough k-mesh, the gap is about 0.2 eV.", "The easiest direction comes out as b. Spins along [0.48 0 1] cost 0.0212 meV per magnetic atom more, and along [−0.45 0 1], the hardest, 0.0635. The barrier between the first two is K = 0.0194 MJ/m³, to within about 0.0001 from the k-points and their smearing. K is less than semilocal functionals usually miss by in an insulator, so which direction is easier isn't settled.", "In meV per magnetic atom, the energy along [0.48 0 1] less that along b is made of −0.023 from spin–orbit coupling in second variation and +0.044 from the dipolar fields between the atoms (without a sample's shape). Half the change in each element's spin–orbit energy is Mn −0.022, Ti −0.002, S +0.002. That splits what two elements cause together equally between them, and would add up to the first part if second order were exact.", "Orbital moments are means over a site's atoms, projected on orthogonalised (Löwdin) atomic orbitals, in second variation, and positive where parallel to the atom's spin.", "The dipolar part is summed over the spin density of the run without spin–orbit coupling. It leaves out each atom's field on itself, taking an atom to be all the points that lie nearest to it. With touching spheres as the atoms, it would be +0.043 meV per magnetic atom, in place of +0.044.", "In its projected form, r²SCAN sees the spin density only along the direction that is being tested, so a tilt of the spins away from that direction has no exchange field.", "The finest k-mesh has 432 points, with a smearing of 0.05 eV. The directions are compared by their free energies at that smearing. The PAW data and the cutoff, of 528 eV, are the defaults of the DFT code.", "The remaining notes are on the crystal's structure and ground state.", "Calculated moments can open a gap as narrow as this crystal's in one that is really a metal, as r²SCAN's do in TaSe₂, though a real gap may also be wider."]}, "run_times": {"this_property": ["r²SCAN single point (18 atoms, 54 k-points, spin-polarised): 28 s on 4 vCPUs (Intel Xeon).", "NumPy and SciPy, dipolar sum over the spin density: 13 s on 4 vCPUs (Intel Xeon).", "r²SCAN single point with force-theorem magnetic anisotropy, continued from the converged state, 2 runs (18 atoms, 54 k-points, spin-polarised): 2.5 min and 7.7 min (432-point k-mesh for the non-self-consistent bands) on 4 vCPUs (Intel Xeon).", "Together these used 44 vCPU-minutes."]}}